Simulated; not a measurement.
{"formula": "Ba4Ti3O10", "space_group": "Fmm2", "property": "spontaneous polarisation and its reversal", "method": {"name": "r²SCAN, by the Berry phase along a path from a relaxed non-polar structure, at 0 K", "program": "The DFT code, with our own scripts for that structure, the path, the branch and the barrier", "known_error": "In our tests on 22 ferroelectric phases, the polarisation at 0 K was typically 28% from the one measured at finite temperature and usually too high, by half or more in all five with barriers under 5 meV per atom. At worst it was 6.6 times the measured one in SrBi₂Ta₂O₉ and 3.5 times in Sn₂P₂S₆, or 1.9 and 2.3 times other published values, which we took up only after seeing those misses. No measurement tests the barrier or the field."}, "notes": ["The polarisation is the change from the reference, a non-polar structure halfway to the reversed crystal, on the one branch that the Berry phase follows over 6 points of a path from there to the crystal, which are interpolated and not relaxed. It is the charge that this route carries, and one that moves other atoms, or turns whole molecules, can give another size or the opposite sign.", "The reference was relaxed with its symmetry held, and is given with its own axes, origin and order of sites.", "The shifts of the crystal's sites run from the reference to the crystal, and are measured from the mean of the O atoms.", "The reference is the top of the path. Another route could be easier.", "The ideal field comes from the path's steepest slope of the energy against the polarisation, with the whole crystal turning over at once. Real crystals switch at far lower fields, by moving the walls between domains, if they don't break down first.", "The remaining notes are on the crystal's structure and ground state.", "The gap in r²SCAN is typically 20 to 30% too narrow, by our tests."], "values": {"spontaneous_polarisation_μC_per_cm2": 30.8, "switching_barrier_upper_bound_meV_per_atom": 3.9, "polar_well_depth_upper_bound_meV_per_atom": 3.9, "ideal_switching_field_upper_bound_MV_per_cm": 2.2, "its_components_along_the_axes_μC_per_cm2": {"c": -30.8}, "quanta_between_branches_μC_per_cm2": {"c": 38.5}, "shifts_along_the_polarisation_Å": {"Ba1": 0.1, "Ba2": 0.09, "Ti1": 0.18, "Ti2": 0.17, "O1": 0.01, "O2": 0.01, "O3": -0.01, "O4": 0.0}, "reference_band_gap_eV": 2.15, "reference_energy_above_the_crystal_meV_per_atom": 3.9, "reference_structure": {"space_group": "I4/mmm", "cell": {"a": 4.002, "c": 29.331}, "sites": [["Ba", "4e", 0, 0, 0.2986], ["Ba", "4e", 0, 0, 0.4325], ["Ti", "2a", 0, 0, 0], ["Ti", "4e", 0, 0, 0.1374], ["O", "4c", 0, 0.5, 0], ["O", "4e", 0, 0, 0.0679], ["O", "4e", 0, 0, 0.2033], ["O", "8g", 0, 0.5, 0.1369]]}}, "structure": {"cell": {"a": 5.702, "b": 29.161, "c": 5.723}, "sites": [["Ba", "8c", 0, 0.0677, 0], ["Ba", "8c", 0, 0.2015, 0.0015], ["Ti", "4a", 0, 0, 0.4856], ["Ti", "8c", 0, 0.1374, 0.4878], ["O", "8c", 0, 0.068, 0.5159], ["O", "8c", 0, 0.2036, 0.5151], ["O", "8d", 0.244, 0, 0.2691], ["O", "16e", 0.2446, 0.1369, 0.2669]], "relaxed_in": "r²SCAN", "starting_structure": "a calculated one from the Materials Project"}, "ground_state": {"method": "r²SCAN", "program": "dft", "energy_above_hull_meV_per_atom": 3, "magnetic_order": "none"}, "notes_on_the_results": {"notes": ["The path has a gap at every point that was calculated."]}, "run_times": {"this_property": ["r²SCAN relaxation (17 atoms, 40 k-points, 11 steps): 56 s on 4 vCPUs (AMD EPYC).", "r²SCAN relaxation (17 atoms, 160 k-points, 2 steps): 19 s on 16 vCPUs (Intel Xeon).", "r²SCAN single point with band energies, 2 runs (17 atoms, 40 k-points): 15 s (bands at 16 k-points) and 25 s (bands at 49 k-points) on 4 vCPUs (Intel Xeon).", "r²SCAN single point with Berry-phase polarisation, 6 runs (17 atoms, 6×6×6 k-mesh): 39 to 52 s each on 4 vCPUs (AMD EPYC), summing to 4.9 min.", "Together these used 31 vCPU-minutes."]}}